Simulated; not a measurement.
{"material": "amorphous SiO₂/largely crystalline HfO₂ with an oxide layer of 75% Sn and 25% Tm", "family": "dipole layers between amorphous silica and largely crystalline hafnia", "design": {"dopant": "Sn", "codopant": "Tm", "share": 25}, "added_cations_1e14_per_cm2": {"Sn": 5.44, "Tm": 1.81}, "method": "Learned potentials made this structure. NEP89 quenched the two films, and PET-MAD relaxed them, and then, with every mass set to 25 u, melted the middle of the stack at 5000 K, held it at 3200 K for 4.5 ps, cooled it to 1400 K in 9 ps and then to 100 K, and relaxed it. r²SCAN in our DFT code at 500 eV (PAW, Γ point, dipole correction) then relaxed it for up to 12 steps, towards 0.12 eV/Å. Atoms tagged 0 stayed where the potentials put them, and those tagged 2 moved as one body. The undoped stacks' and crystalline oxides' values were calculated beforehand in our DFT code, with the same PAW files. A threshold shift is the vacuum step of a blank, which is the same stack with a layer of HfO₂, less this stack's. The learned potential is poor for open 4f shells, so it melted Lu in place of Tm, and only the DFT relaxation tells the two apart. There Tm is trivalent, with its 4f electrons held in the core, so their levels are left out of the gap.", "check_against_measurements": "This method missed its check: for six elements, differences between mean shifts were 0.32 V off, where 0.25 was allowed and predicting no change gives 0.44. That supports a large change's direction, and not its size. The other quantities are unchecked. No measured shift was compared for Sn. No measured shift was compared for Tm.", "limits": "There is no silicon channel, gate metal or fixed charge, and the layer was put at the interface by hand. The potentials have no explicit long-range electrostatics. PET-MAD's energies favour large dipoles more than r²SCAN's do, so it probably exaggerates differences between layers. The slab's free faces can set its gap. The melt's height is fixed by an assumed volume for each oxide, which the added thickness mostly repeats.", "note": "This is one small glass. Its step scatters from glass to glass by 0.6 to 1.2 V, depending on the layer, so only the mean of many is a prediction. A state's shares are as our DFT code divides it among the atoms, and another division would give other shares.", "caution": "Some of these results are doubtful; see the notes after them.", "zero_of_the_shifts": "The blank only adds HfO₂ to HfO₂, which should shift nothing, yet its vacuum step lies 0.26 ± 0.05 V from that of the stack with no layer, for an unknown cause. So the zero of these shifts is unsure by about that much, and those from the blank were mostly more negative than the measured ones. This layer's mean shift is negative from the blank and positive from the stack with no layer, so the calculation doesn't show which way it moves a threshold.", "threshold_shift_of_all_cells_V": {"mean": -0.07, "standard_error": 0.075, "cells": 117, "mean_from_the_stack_with_no_layer": 0.19}, "r2SCAN": {"vacuum_step_hafnia_less_silica_eV": -2.586, "slab_gap_eV": 2.881, "highest_filled_state_shares": {"O": 0.96, "Si": 0.02, "Hf": 0.0, "Tm": 0.01, "Sn": 0.01}, "lowest_empty_state_shares": {"O": 0.62, "Si": 0.01, "Hf": 0.06, "Tm": 0.01, "Sn": 0.29}, "threshold_shift_V": 0.89, "largest_force_left_eV_per_angstrom": 0.088, "dopants": {"Sn": {"effective_coordination_number": 4.86, "oxygen_bond_angstrom": 2.014, "share_of_its_oxygens_on_Si": 0.36, "share_of_its_oxygens_on_Hf": 0.44}, "Tm": {"effective_coordination_number": 4.63, "oxygen_bond_angstrom": 2.207, "share_of_its_oxygens_on_Si": 0.4, "share_of_its_oxygens_on_Hf": 0.1}}, "Si_O_Si_bridges": 42, "oxygens_on_one_Si": 12, "O_O_bonds": 0}, "structure_from_the_learned_potentials": {"cell_angstrom": [10.5, 10.5, 29.0], "elements": "O O O O O Si Si O O O O O O O Si O O Si O O O Si Si Si Si O O Si O O O Si O Si O O O O O O O Si O O O Si O Si O O Si Si O O Si O Si O O Si Si O O O Si O Si O O Si O Si O O O O Hf Hf O Hf Hf O O O O O O O O Hf O O Hf Hf O Hf O Hf Hf O O O Hf O Hf Hf O Hf O Hf O O O O Hf O Hf Hf O Hf O Hf O Hf O O O O O O O O O O O O O O O Hf Hf Hf O O O Tm Tm O Sn O O O Sn O O Sn Sn O O O Sn O O O O O Sn", "tags": "00010000110000011110000101110100111110010010011010111110110100111001111021121221221111122221212221111121122211212212122211121112221211222121211211111111111111111111111", "positions_angstrom": [[8.595, 2.858, 5.098], [7.49, 2.323, 7.408], [4.572, 2.184, 7.692], [4.502, 4.768, 12.335], [8.938, 7.068, 8.349], [7.246, 3.088, 5.999], [4.482, 1.883, 6.103], [7.182, 4.684, 6.281], [8.0, 3.324, 11.758], [4.54, 8.819, 9.832], [0.291, 10.341, 7.762], [3.583, 8.041, 5.646], [9.866, 8.601, 6.056], [5.073, 6.066, 6.21], [10.054, 2.414, 5.7], [10.129, 4.771, 11.365], [1.801, 6.0, 12.112], [4.649, 1.725, 9.316], [6.834, 5.649, 13.259], [5.875, 2.416, 5.419], [7.478, 7.368, 6.247], [3.532, 6.531, 6.25], [8.811, 2.454, 8.33], [5.316, 6.073, 12.848], [6.568, 6.095, 6.784], [8.789, 3.76, 9.251], [4.553, 3.01, 10.262], [5.96, 2.068, 14.339], [2.935, 6.519, 7.77], [3.329, 5.084, 9.922], [10.207, 0.818, 5.362], [3.209, 9.513, 6.233], [4.454, 8.942, 15.856], [0.523, 8.906, 11.106], [3.408, 0.705, 9.578], [0.075, 2.056, 12.171], [8.961, 1.144, 9.213], [2.65, 5.409, 5.436], [6.499, 6.269, 8.405], [5.952, 0.997, 10.074], [4.184, 0.282, 5.858], [2.167, 3.931, 5.977], [0.982, 5.762, 9.408], [8.343, 9.506, 7.875], [10.048, 2.59, 7.31], [7.668, 6.83, 9.39], [5.518, 1.743, 12.74], [9.527, 10.202, 8.772], [7.921, 5.769, 10.556], [0.786, 3.398, 5.274], [3.691, 4.058, 11.121], [1.352, 2.767, 12.846], [9.927, 9.593, 10.164], [1.963, 9.075, 10.323], [0.632, 5.966, 10.975], [2.064, 4.099, 7.611], [3.196, 9.6, 9.416], [4.746, 6.985, 14.072], [1.741, 9.798, 5.638], [8.679, 4.342, 10.761], [8.673, 8.107, 7.08], [3.147, 9.31, 7.836], [10.424, 7.393, 11.089], [5.331, 7.089, 11.596], [5.699, 8.446, 10.852], [3.262, 2.797, 5.572], [2.335, 5.307, 8.682], [7.114, 8.201, 10.097], [5.728, 9.665, 11.998], [6.282, 0.763, 11.672], [9.767, 0.817, 14.584], [0.245, 10.005, 6.172], [3.924, 2.676, 23.836], [5.057, 2.673, 20.293], [4.665, 3.624, 18.085], [1.482, 2.675, 23.896], [6.354, 2.53, 18.661], [2.632, 4.424, 23.471], [9.132, 7.924, 21.882], [0.948, 9.499, 18.214], [0.043, 6.174, 22.372], [9.172, 9.68, 23.832], [4.981, 6.042, 20.005], [4.995, 9.65, 20.278], [1.702, 7.66, 14.802], [5.131, 8.03, 18.342], [2.526, 2.508, 19.711], [9.172, 2.679, 23.834], [6.73, 2.677, 23.889], [2.63, 0.924, 23.47], [6.411, 0.927, 22.071], [10.248, 6.202, 20.242], [7.878, 4.426, 23.463], [3.701, 4.43, 19.737], [1.482, 9.673, 23.895], [0.045, 2.676, 22.366], [9.134, 0.933, 21.878], [9.014, 0.925, 19.744], [3.746, 0.899, 19.83], [7.749, 9.716, 20.126], [7.198, 4.326, 18.345], [7.395, 6.086, 16.373], [2.631, 7.923, 23.472], [2.63, 5.363, 15.346], [1.029, 6.171, 18.666], [5.293, 6.177, 22.362], [6.407, 4.427, 22.072], [7.878, 7.926, 23.464], [5.986, 0.633, 15.054], [3.696, 3.998, 16.371], [3.884, 0.927, 21.884], [7.595, 0.904, 18.219], [6.731, 6.177, 23.888], [3.924, 9.679, 23.842], [8.862, 7.965, 19.727], [3.882, 7.93, 21.885], [3.693, 7.865, 19.664], [7.881, 0.927, 23.462], [1.16, 0.926, 22.08], [0.046, 9.674, 22.365], [2.463, 6.198, 20.074], [8.744, 4.456, 19.756], [4.9, 3.073, 15.126], [5.294, 2.676, 22.363], [7.574, 8.171, 18.109], [10.205, 4.484, 18.261], [10.276, 2.719, 20.2], [1.158, 4.427, 22.085], [1.484, 6.174, 23.902], [3.927, 6.177, 23.838], [7.793, 2.616, 20.101], [6.732, 9.677, 23.89], [7.747, 6.26, 19.775], [10.304, 9.651, 20.08], [9.129, 4.432, 21.879], [3.88, 4.43, 21.882], [9.172, 6.176, 23.843], [9.874, 6.644, 14.308], [1.159, 7.921, 22.083], [6.351, 9.71, 18.659], [5.293, 9.677, 22.366], [6.428, 6.344, 18.036], [5.034, 0.858, 18.327], [6.409, 7.928, 22.073], [7.463, 2.701, 14.373], [5.854, 9.248, 14.343], [10.268, 8.929, 14.454], [7.811, 0.567, 12.137], [1.204, 5.841, 13.997], [2.139, 1.718, 13.85], [2.404, 3.297, 11.742], [2.554, 9.812, 19.405], [3.504, 7.267, 15.763], [10.288, 7.834, 18.196], [4.598, 5.865, 16.868], [8.808, 2.006, 13.059], [1.018, 1.266, 15.386], [2.327, 7.703, 17.959], [2.28, 4.577, 18.151], [0.748, 3.898, 13.891], [7.928, 6.531, 14.594], [0.084, 0.991, 18.269], [1.917, 2.504, 16.676], [0.979, 9.936, 16.21], [7.901, 8.513, 14.501], [0.509, 9.382, 12.625], [0.964, 2.858, 18.488]]}, "structure_after_r2SCAN": {"cell_angstrom": [10.5, 10.5, 29.0], "elements": "O O O O O Si Si O O O O O O O Si O O Si O O O Si Si Si Si O O Si O O O Si O Si O O O O O O O Si O O O Si O Si O O Si Si O O Si O Si O O Si Si O O O Si O Si O O Si O Si O O O O Hf Hf O Hf Hf O O O O O O O O Hf O O Hf Hf O Hf O Hf Hf O O O Hf O Hf Hf O Hf O Hf O O O O Hf O Hf Hf O Hf O Hf O Hf O O O O O O O O O O O O O O O Hf Hf Hf O O O Tm Tm O Sn O O O Sn O O Sn Sn O O O Sn O O O O O Sn", "tags": "00010000110000011110000101110100111110010010011010111110110100111001111021121221221111122221212221111121122211212212122211121112221211222121211211111111111111111111111", "positions_angstrom": [[8.595, 2.858, 5.098], [7.49, 2.323, 7.408], [4.572, 2.184, 7.692], [4.459, 4.625, 12.286], [8.938, 7.068, 8.349], [7.246, 3.088, 5.999], [4.482, 1.883, 6.103], [7.182, 4.684, 6.281], [8.083, 3.21, 11.707], [4.528, 8.719, 9.793], [0.291, 10.341, 7.762], [3.583, 8.041, 5.646], [9.866, 8.601, 6.056], [5.073, 6.066, 6.21], [10.054, 2.414, 5.7], [10.137, 4.738, 11.378], [1.852, 5.875, 12.043], [4.7, 1.656, 9.272], [6.836, 5.396, 13.073], [5.875, 2.416, 5.419], [7.478, 7.368, 6.247], [3.532, 6.531, 6.25], [8.811, 2.454, 8.33], [5.335, 5.9, 12.726], [6.568, 6.095, 6.784], [8.81, 3.774, 9.225], [4.677, 2.944, 10.219], [6.106, 1.836, 14.2], [2.935, 6.519, 7.77], [3.367, 5.016, 9.868], [10.207, 0.818, 5.362], [3.209, 9.513, 6.233], [4.505, 8.691, 15.77], [0.552, 8.873, 11.073], [3.453, 0.66, 9.604], [0.145, 1.846, 11.966], [8.969, 1.146, 9.222], [2.65, 5.409, 5.436], [6.499, 6.269, 8.405], [6.002, 0.868, 9.967], [4.184, 0.282, 5.858], [2.167, 3.931, 5.977], [0.981, 5.751, 9.4], [8.343, 9.506, 7.875], [10.048, 2.59, 7.31], [7.688, 6.788, 9.378], [5.635, 1.576, 12.621], [9.527, 10.202, 8.772], [7.942, 5.729, 10.549], [0.786, 3.398, 5.274], [3.72, 3.947, 11.017], [1.43, 2.528, 12.645], [9.936, 9.553, 10.15], [1.98, 9.027, 10.295], [0.641, 5.926, 10.962], [2.064, 4.099, 7.611], [3.214, 9.564, 9.405], [4.818, 6.795, 13.979], [1.741, 9.798, 5.638], [8.701, 4.299, 10.745], [8.673, 8.107, 7.08], [3.147, 9.31, 7.836], [10.451, 7.358, 11.127], [5.34, 6.949, 11.505], [5.694, 8.323, 10.782], [3.262, 2.797, 5.572], [2.335, 5.307, 8.682], [7.137, 8.153, 10.086], [5.756, 9.531, 11.925], [6.357, 0.593, 11.544], [9.824, 0.599, 14.442], [0.245, 10.005, 6.172], [4.05, 2.24, 23.534], [5.194, 2.238, 19.994], [4.804, 3.245, 17.818], [1.608, 2.239, 23.595], [6.489, 2.115, 18.345], [2.758, 3.988, 23.169], [9.258, 7.488, 21.58], [1.088, 9.102, 17.94], [0.169, 5.738, 22.07], [9.298, 9.243, 23.53], [5.112, 5.612, 19.756], [5.135, 9.248, 19.983], [1.726, 7.358, 14.705], [5.274, 7.605, 18.109], [2.655, 2.073, 19.408], [9.298, 2.242, 23.533], [6.856, 2.24, 23.588], [2.756, 0.488, 23.168], [6.537, 0.491, 21.769], [10.375, 5.773, 19.938], [8.004, 3.99, 23.162], [3.837, 4.016, 19.457], [1.608, 9.236, 23.593], [0.171, 2.24, 22.064], [9.26, 0.496, 21.577], [9.129, 0.503, 19.446], [3.89, 0.484, 19.527], [7.88, 9.29, 19.817], [7.333, 3.913, 18.072], [7.488, 5.628, 16.113], [2.757, 7.487, 23.17], [2.703, 5.081, 15.194], [1.15, 5.758, 18.372], [5.419, 5.74, 22.06], [6.533, 3.991, 21.771], [8.004, 7.489, 23.162], [6.109, 0.4, 14.92], [3.774, 3.674, 16.149], [4.01, 0.491, 21.583], [7.736, 0.479, 17.918], [6.857, 5.741, 23.586], [4.05, 9.243, 23.54], [8.987, 7.547, 19.416], [4.008, 7.494, 21.583], [3.824, 7.459, 19.391], [8.007, 0.491, 23.16], [1.286, 0.489, 21.779], [0.172, 9.238, 22.064], [2.585, 5.802, 19.777], [8.872, 4.036, 19.456], [5.023, 2.824, 14.938], [5.42, 2.24, 22.061], [7.709, 7.752, 17.797], [10.328, 4.064, 17.962], [10.405, 2.313, 19.912], [1.284, 3.991, 21.783], [1.61, 5.738, 23.601], [4.053, 5.74, 23.537], [7.923, 2.188, 19.791], [6.858, 9.241, 23.588], [7.876, 5.848, 19.496], [10.44, 9.218, 19.795], [9.255, 3.996, 21.578], [4.006, 3.994, 21.58], [9.298, 5.739, 23.542], [9.92, 6.336, 14.181], [1.285, 7.484, 21.781], [6.483, 9.294, 18.346], [5.419, 9.241, 22.065], [6.541, 5.916, 17.767], [5.166, 0.448, 18.028], [6.535, 7.491, 21.771], [7.607, 2.461, 14.267], [5.878, 9.005, 14.213], [10.311, 8.621, 14.335], [7.893, 0.382, 11.96], [1.257, 5.546, 13.885], [2.27, 1.438, 13.566], [2.426, 3.147, 11.551], [2.691, 9.39, 19.124], [3.554, 6.998, 15.654], [10.428, 7.433, 17.894], [4.672, 5.522, 16.69], [8.903, 1.794, 12.896], [1.146, 0.928, 15.07], [2.469, 7.3, 17.66], [2.39, 4.152, 17.911], [0.841, 3.595, 13.768], [7.973, 6.236, 14.378], [0.211, 0.576, 18.027], [2.028, 2.129, 16.404], [1.109, 9.63, 15.966], [7.934, 8.216, 14.359], [0.6, 9.33, 12.602], [1.085, 2.44, 18.205]]}, "notes_on_the_results": {"known_limit": "Where our DFT code holds a lanthanide's 4f shell in the core, it uses pslibrary's PAW files with an added f projector. That projector was set by agreement with VASP, so a repeat in VASP isn't wholly independent. "}, "run_times": ["melt and quench of 2 cells with the learned potential PET-MAD, 64 runs (167 atoms): 2,134 to 5,450 s each on 4 vCPUs (AMD EPYC, Intel Xeon).", "r²SCAN relaxation in our DFT code, 127 runs (167 atoms): 148 to 1,973 s each on 16 vCPUs (AMD EPYC, Intel Xeon).", "HSE06 single point in our DFT code, 4 runs (167 atoms): 492 to 807 s each on 16 vCPUs (AMD EPYC)."]}